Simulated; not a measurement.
{"formula": "AcHSe", "space_group": "P6_3/mmc", "property": "refractive index and optical absorption", "method": {"name": "r²SCAN by independent particles, moved to HSE06's gap, without excitons, local fields, phonons or spin–orbit coupling", "program": "dft", "known_error": "In our tests on 54 crystals with direct gaps over 1.2 eV, it missed the refractive index measured below the gap by 3% on average, while Abbe numbers were about a quarter too high, and absorption near the edge was often only half the measured."}, "notes": ["The onsets share the error of HSE06's gap. In our tests on 150 semiconductors to which it gave 1 to 4 eV, HSE06 missed the measured gap by 0.3 eV on average, and was up to about 1 eV too narrow in ionic ones.", "The remaining notes are on the crystal's structure and ground state.", "The gap in r²SCAN is typically 20 to 30% too narrow, by our tests."], "caution": "The crystal's structure or ground state is in some doubt; see the notes after the results.", "structure": {"cell": {"a": 4.299, "c": 8.3}, "sites": [["Ac", "2c", "1/3", "2/3", 0.25], ["H", "2d", "1/3", "2/3", 0.75], ["Se", "2a", 0, 0, 0]], "relaxed_in": "r²SCAN", "starting_structure": "a guess, made by putting other elements into another crystal's structure, and relaxing or resizing it with learned potentials"}, "values": {"refractive_index_at_long_wavelengths": 2.48, "electronic_permittivity": 6.15, "refractive_index_at_589_nm": 2.61, "refractive_index_at_589_nm_by_polarisation": {"across c": 2.61, "along c": 2.6}, "birefringence_at_long_wavelengths": 0.016, "birefringence_at_589_nm": 0.016, "abbe_number": 16, "onset_of_direct_absorption_at_1_per_μm_eV": 3.82, "onset_above_band_gap_eV": 0.55, "onset_of_direct_absorption_at_10_per_μm_eV": 4.06, "direct_absorption_at_589_nm_per_μm": 0, "efficiency_of_an_ideal_solar_cell_0.5_μm_thick_by_direct_absorption_percent": 0.6}, "ground_state": {"method": "r²SCAN", "program": "dft", "energy_above_hull_meV_per_atom": 0, "magnetic_order": "none"}, "notes_on_the_results": {"notes": ["Every transition is moved up by 0.34 eV, which makes the least direct gap 3.29 eV, as in HSE06. The band gap in HSE06 is 3.26 eV, and without phonons nothing is absorbed between the two.", "The transition across r²SCAN's least direct gap, at Γ, is forbidden or nearly so: its Kane energy 2|p|²/m is under 0.01 eV. The first transition at that point whose mean Kane energy is 1 eV or more lies 0.65 eV higher.", "Direct absorption that is under 1 per μm, but can still matter in a thick piece, begins at the least direct gap of 3.29 eV.", "Some polarisation reaches 1 per μm at 3.53 eV, and at 3.92 eV all of them do, a spread of 0.39 eV. By axis, it is first reached at 3.92 eV across c and 3.53 eV along c.", "Up to 10 eV, the mean ε₂, smoothed by 0.1 eV, has a peak of 17 at 6.4 eV.", "The remaining notes are on the crystal's structure and ground state.", "Learned potentials relaxed some other structures of this formula and put them higher, and DFT didn't calculate them, so one may still be lower."]}, "run_times": {"this_property": ["HSE06 single point with band energies (6 atoms, 81 k-points, bands at 6 k-points): 13 s on 16 vCPUs (AMD EPYC).", "r²SCAN single point with independent-particle optics, 2 runs (6 atoms, 196 k-points): 8 s (1 k-point for the optics, 37 empty bands) and 2.5 min (50 empty bands, k·p interpolation between the k-points) on 4 vCPUs (AMD EPYC).", "Together these used 14 vCPU-minutes."]}}